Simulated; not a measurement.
{"formula": "Mg2Ni2RuZn5", "space_group": "P4/mbm", "property": "electric field gradients and quadrupole couplings", "method": {"name": "r²SCAN", "program": "our DFT code", "known_error": "In our tests on 74 crystals, none a known magnet or with a U, 83 quadrupole couplings lay typically 10% from the measured ones, but small ones can be far off, and in four salts with nearly degenerate d orbitals Fe's Mössbauer splittings were mostly 1.6 to 3 times too large."}, "notes": ["The gradients are for atoms at rest. Vzz is the tensor's principal value of largest size. A coupling is the size of eQVzz/h, for the isotope's tabulated quadrupole moment Q (Stone, IAEA, INDC(NDS)-0833, 2021). A site's number counts its element's sites in the structure's order.", "The gradient at Ni is less sure than the known error says. In our repeats of gradients over 0.3 × 10²¹ V/m² that passed our other checks, our DFT code's and VASP's sizes differed by over a quarter at 17 of 48 sites of Ni and 12 of 44 of Ir, against 4% of all others.", "The gradients are those of the magnetic state, whose order, uneven filling of the orbitals or slight distortion can give a site a gradient or an asymmetry that the structure's symmetry forbids. Where it makes a site's atoms differ, the largest is given. An NQR line leaves out the hyperfine field of that order, which would split it.", "The remaining notes are on the crystal's structure and ground state.", "r²SCAN can give a metal moments that are too large, or that the real one lacks, and can choose the wrong order."], "caution": "Some of these results are doubtful; see the notes after them.", "structure": {"cell": {"a": 8.587, "c": 3.821}, "sites": [["Mg", "4g", 0.1766, 0.6766, 0], ["Ni", "4g", 0.3818, 0.8818, 0], ["Ru", "2a", 0, 0, 0], ["Zn", "2c", 0, 0.5, 0.5], ["Zn", "8j", 0.0691, 0.2034, 0.5]], "relaxed_in": "r²SCAN", "starting_structure": "a calculated one from the Alexandria database"}, "values": {"sites": {"Mg": {"Vzz_1e21_V_per_m2": 2.38, "asymmetry": 0.92, "isotope": "25Mg", "quadrupole_coupling_size_MHz": 11.5, "highest_NQR_line_MHz": 3.07}, "Ni": {"Vzz_1e21_V_per_m2": -1.89, "asymmetry": 0.63, "isotope": "61Ni", "quadrupole_coupling_size_MHz": 7.42, "highest_NQR_line_MHz": 3.95}, "Ru": {"Vzz_1e21_V_per_m2": 3.96, "asymmetry": 0.0, "isotope": "101Ru", "quadrupole_coupling_size_MHz": 44.0, "highest_NQR_line_MHz": 13.2}, "Zn1": {"Vzz_1e21_V_per_m2": 8.43, "asymmetry": 0.71, "Vzz_axis": "at right angles to c", "isotope": "67Zn", "quadrupole_coupling_size_MHz": 24.9, "highest_NQR_line_MHz": 6.91}, "Zn2": {"Vzz_1e21_V_per_m2": 6.9, "asymmetry": 0.31, "Vzz_axis": "at right angles to c", "isotope": "67Zn", "quadrupole_coupling_size_MHz": 20.4, "highest_NQR_line_MHz": 6.0}}}, "ground_state": {"method": "r²SCAN", "program": "our DFT code", "energy_above_hull_meV_per_atom": 52, "magnetic_order": "ferromagnetic"}, "notes_on_the_results": {"notes": ["At Mg, Ni and Ru, a coarser mesh of k-points may change the gradient by up to a quarter, or by 0.04 × 10²¹ V/m² where it is small.", "Where the asymmetry is near 1, Vzz's sign and axis say little.", "The remaining notes are on the crystal's structure and ground state.", "The ground state leaves out spin–orbit coupling, which is strong on Ru, and can change or remove the moments, and with them the order and any gap."]}, "run_times": {"this_property": ["Our DFT code, r²SCAN single point with electric field gradients, 2 runs (20 atoms, spin-polarised): 58 s (288 k-points) and 2.0 min (704 k-points) on 16 vCPUs (Intel Xeon)."]}}